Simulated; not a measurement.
{"formula": "La3AgAl", "space_group": "C2/m", "property": "magnetic moments under pressure", "method": {"name": "r²SCAN, from cells of slightly less and more volume with the shape and atoms relaxed, at 0 K", "program": "dft", "known_error": "In our tests of r²SCAN on three strongly magnetic metals, the net moment's fall with pressure was within 12% of the measured one in two of them, but three times too small in YFe₂, and in 29 crystals whose d ln m/d ln V was 1 or more, another meta-GGA found no magnetic order in half, and typically differed by a factor of two in the rest."}, "caution": "The crystal's structure or ground state is in some doubt; see the notes after the results.", "structure": {"cell": {"a": 16.124, "b": 5.37, "c": 6.827, "beta": 97.34}, "sites": [["La", "4i", 0.0253, 0, 0.2686], ["La", "4i", 0.2192, 0, 0.6293], ["La", "4i", 0.3923, 0, 0.0482], ["Ag", "4i", 0.2035, 0, 0.104], ["Al", "4i", 0.4171, 0, 0.523]], "relaxed_in": "r²SCAN", "starting_structure": "a calculated one from the Alexandria database"}, "values": {"log_moment_slope_with_log_volume": 5.75, "hydrostatic_bulk_modulus_GPa": 38.5}, "ground_state": {"method": "r²SCAN", "program": "dft", "energy_above_hull_meV_per_atom": 36, "magnetic_order": "ferromagnetic", "kind_of_order_is_decided_in_this_method": false}, "notes_on_the_results": {"notes": ["With 2% less and more volume (steps of 0.02 in ln V), and the shape and atoms relaxed, in the same magnetic order, the pressure changes by +0.78 and −0.75 GPa, which is a bulk modulus of 38.5 GPa. Each 1% of volume changes a by 0.31%, b by 0.36% and c by 0.32%, and the angles too.", "The integral of the spin density's size, which is 0.13 μB per atom, changes by −14.26% when squeezed and by +8.74% when stretched, so d ln m/d ln V is 5.75. The net moment changes by −0.032 and +0.011 μB per formula unit.", "The remaining notes are on the crystal's structure and ground state.", "The magnetic order is undecided, since the lowest states are too close to rank with confidence. DFT often gives a metal weak moments that the real one lacks, so this one's may not be real."]}, "run_times": {"this_property": ["r²SCAN relaxation in a fixed cell, 9 runs (10 atoms, 288 k-points, spin-polarised): from 79 s to 4.3 min (both of those: 5 steps) on 16 vCPUs, summing to 20 min."]}}